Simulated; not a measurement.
{"subject": "Diffusion of one Rh adatom on one layer of pseudomorphic Rh on Ir(111)", "series": ["Adatoms on one layer of pseudomorphic Rh on Ir(111), in which the adatom changes", "Rh adatoms on Ir(111), with a pseudomorphic cap beneath them, in which the cap changes"], "substrate": "The cell has Ir₄₈Rh₁₆ and one adatom, in 10.84 × 10.84 Å at 60°, and is 22.1 Å high. It was cut from the fcc crystal (a = 3.834 Å in r²SCAN+rVV10), with close-packed rows along x, and its lowest 32 atoms are held. The added element's arrangement is a chosen model, begun on the sites that continue the metal's own stacking, and wasn't compared with others, such as mixed, clustered or misfitted ones. The clean slab was relaxed in each semilocal method, also from one random shake, which found nothing lower by over 0.02 eV. No other reconstruction was tried, whatever the real face does.", "method": {"r²SCAN+rVV10": "Plane-wave PAW in the DFT code, with a cutoff of 570 eV (the middle of a smooth one), 3 × 3 k-points centred on Γ, Gaussian smearing of 0.15 eV extrapolated to zero, and a dipole correction. Spin is collinear, with a free moment. Each site and saddle is converged to 0.03 eV/Å on DFT's own forces, and each saddle's DFT curvature along its path is negative or nearly zero, unless a doubt says otherwise. Forces had an SCF tolerance of 1e-6 eV an atom, which is looser than the default. Each energy had the default, and the program's search for lower electronic states.", "PBEsol": "Converged in the same way at its own lattice constant (-0.1%), with a cutoff of 420 eV. Its points began at r²SCAN+rVV10's, and it had no search of its own for other sites or paths.", "RPBE": "Converged in the same way at its own lattice constant (+1.4%), with a cutoff of 420 eV. Its points began at r²SCAN+rVV10's, and it had no search of its own for other sites or paths.", "search": "The learned potential PET-MAD-S v1.6.0 and then PET-OMat-S v1.0.0, corrected to this case's 11 r²SCAN+rVV10 points, proposed the structures. From 6 unlike places it found 2 sites and traced 2 paths between sites, and 4 exchanges with one surface atom, of which DFT followed the lowest if it came within about 0.6 eV of the hops. Every energy here is DFT's, but which sites a saddle joins, and the stability of each point in other directions, rest on that corrected potential. An exchange that DFT didn't follow can still end far below the adatom's lowest site.", "left_out": "The energies have no zero-point or thermal part, and no spin–orbit coupling. The cell is neutral, and the surface has no defects but those named."}, "known_errors": ["No measurement on a strained, capped, alloyed or partly covered metal was compared. Against 87 measured barriers on flat faces, mostly of metals, r²SCAN+rVV10's median error is 26% (0.08 eV), more often too high than too low, which misses our mark of 20%. Between cases that share an adatom or a substrate and differ by over 0.1 eV, it has the right order in 169 of 186 pairs, with a mean error of 47% of the mean difference. The measurements have errors too, and those of different laboratories sometimes differ severalfold. On the 67 that all three have, the median errors are 25% in r²SCAN+rVV10, 26% in PBEsol and 19% in RPBE.", "Against 26 measured adsorption energies of metal atoms, nearly all on metals, r²SCAN+rVV10's median error is 26% (0.53 eV; always guessing the measured median gives 15%), and it binds too strongly in 21. That misses our mark of 10%.", "A harder search from other starts, begun on another potential, was made for 24 random cases of this sort. It changed none of 31 barriers by over 0.03 eV, and 2 more had a value in only one of the searches. Rearranged structures are only met by chance, and it met one over 0.1 eV below the usual search's lowest in 1 of those cases. In one its lowest site was 1.6 eV (20%) higher.", "In 15 random cases on flat metals, two more layers with a finer k-mesh and more vacuum changed barriers by a mean of 0.01 eV (2% of their mean size) and at most 0.03 eV, and adsorption energies by a mean of 0.04 eV (1% or less of their mean size) and at most 0.14 eV. In 1 case the larger cell gave no barrier. In one more the two cells' lowest sites were unlike structures, 2.8 eV apart.", "In 11 random cases on flat metals, a wider cell changed barriers by a mean of 0.01 eV (3% of their mean size) and at most 0.07 eV, and adsorption energies by a mean of 0.04 eV (1% of their mean size) and at most 0.11 eV. In one more the two cells' lowest sites were unlike structures, 1.1 eV apart."], "meanings": "An adsorption energy is from the clean slab and the free atom, and is negative where the atom binds. A barrier for hopping is the highest saddle on the lowest route that was found from the adatom's lowest site to a copy of it, less that site's energy. A structure counts as rearranged, and not as a site, if an atom of the slab has left its place, or if the adatom lies over 2 Å below where it would touch the slab from above (by covalent radii).", "doubts": ["Some of these results are doubtful; see the notes after them."], "energies_eV": {"barrier for hopping, in the easiest direction": {"r²SCAN+rVV10": 0.163, "PBEsol": 0.163, "RPBE": 0.135}, "adsorption energy": {"r²SCAN+rVV10": -4.159, "PBEsol": -4.852, "RPBE": -3.574}}, "agreement_between_methods": ["The barrier for hopping spans 0.028 eV among these 3 methods, or 18% of their mean size.", "The adsorption energy spans 1.278 eV among these 3 methods, or 30% of their mean size.", "They agree on the sign of each energy that more than one of them gives."], "rates_per_second": {"about": "At 25, 100, 250 and 400 °C, for crossing one copy of that saddle from the site that its barrier counts from, by transition-state theory with no tunnelling or recrossing. Every method takes r²SCAN+rVV10's prefactors, which treat the adatom alone, on a held slab, as a quantum harmonic oscillator. The prefactors haven't been checked against measurements, and an error of 0.1 eV in a barrier changes a rate 49-fold at 25 °C and 5.6-fold at 400 °C.", "hopping, in the easiest direction": {"prefactor": "2.1e12, 2.1e12, 2.1e12, 2.1e12 (from vibrations of 2.6, 2.6 and 5.5 THz at the site, and 3.1 and 5.6 THz across the saddle)", "note": "The barrier is under 3 kT from 250 °C in RPBE, and from 400 °C in r²SCAN+rVV10 and PBEsol. The motion is then no longer by separate hops, and the rate is only a scale.", "r²SCAN+rVV10": "3.8e9, 1.3e10, 5.8e10, 1.3e11", "PBEsol": "3.8e9, 1.3e10, 5.8e10, 1.3e11", "RPBE": "1.1e10, 3.2e10, 1.1e11, 2.1e11", "fastest_over_slowest": "3, 2.4, 1.9, 1.6"}}, "routes_in_r²SCAN+rVV10": {"barrier for hopping, in the easiest direction": "Routes of this height span the whole plane. On the corrected potential one of them has 2 moves, of 1.6 and 1.6 Å, and advances by (-2.7, 0.0) Å."}, "sites_and_saddles_in_r²SCAN+rVV10": {"lowest site": {"place": "an hcp hollow (above an atom of the second layer)", "nearest_neighbours_A": "3 Rh at 2.47", "height_over_the_clean_slab's_outermost_atom_A": 1.88, "most_displaced_atom_of_the_slab": "Rh, by 0.09 Å", "adatom's_Bader_charge_e": 0.03, "adatom's_Hirshfeld_moment_muB": 1.32, "cell's_moment_muB": 4.02, "change_in_the_work_function_eV": -0.45, "atoms_around_the_adatom_A": "Rh 0.00 0.00 0.00; Rh 1.42 0.82 -1.84; Rh -1.42 0.82 -1.84; Rh 0.00 -1.64 -1.84; Rh 0.00 3.14 -1.87; Rh 2.72 -1.57 -1.87; Rh -2.72 -1.57 -1.87; Ir 0.00 0.00 -4.04"}, "saddle of the hop": {"energy_over_the_lowest_site_eV": 0.163, "place": "a bridge", "nearest_neighbours_A": "2 Rh at 2.41", "height_over_the_clean_slab's_outermost_atom_A": 1.94, "most_displaced_atom_of_the_slab": "Rh, by 0.09 Å", "adatom's_Bader_charge_e": 0.03, "adatom's_Hirshfeld_moment_muB": 1.28, "cell's_moment_muB": 3.33, "change_in_the_work_function_eV": -0.47, "adatom's_rough_share_of_the_motion_along_the_path": 0.99, "atoms_around_the_adatom_A": "Rh 0.00 0.00 0.00; Rh -0.73 1.25 -1.93; Rh 0.71 -1.26 -1.93; Rh -1.99 -1.15 -1.89; Rh 2.01 1.16 -1.89; Rh -0.68 -3.54 -1.93; Rh -3.40 1.18 -1.93; Rh 3.41 -1.18 -1.93; Rh 0.69 3.54 -1.93; Ir 0.69 0.40 -4.10"}, "other site 1": {"energy_over_the_lowest_site_eV": 0.05, "place": "an fcc hollow (above no atom of the second layer)", "nearest_neighbours_A": "3 Rh at 2.48", "height_over_the_clean_slab's_outermost_atom_A": 1.95, "most_displaced_atom_of_the_slab": "Rh, by 0.05 Å", "adatom's_Bader_charge_e": 0.03, "adatom's_Hirshfeld_moment_muB": 1.2, "cell's_moment_muB": 3.43, "change_in_the_work_function_eV": -0.46, "atoms_around_the_adatom_A": "Rh 0.00 0.00 0.00; Rh 1.38 -0.80 -1.91; Rh 0.00 1.59 -1.91; Rh -1.38 -0.80 -1.90; Rh 2.72 1.57 -1.94; Rh 0.00 -3.14 -1.94; Rh -2.72 1.57 -1.94"}}, "clean_surface": {"work_function_eV": {"r²SCAN+rVV10": 5.22, "PBEsol": 5.27, "RPBE": 4.94}, "top_layer's_d_band_centre_from_the_Fermi_level_eV": {"r²SCAN+rVV10": {"Rh": -1.93}}}, "free_atom": {"moment_muB": {"r²SCAN+rVV10": 3.0, "PBEsol": 3.0, "RPBE": 3.0}}, "notes_on_the_results": {"doubts": ["For the lowest site, the program warned in r²SCAN+rVV10 that it couldn't confirm the electronic state as the lowest.", "The methods give the adatom unlike spins at its lowest site, with 1.3 μB in r²SCAN+rVV10, 0.3 μB in PBEsol and 0.7 μB in RPBE."]}, "run_times": ["r²SCAN+rVV10 relaxation of a bulk metal in the DFT code (1 atoms): 12 s on 8 vCPUs (AMD EPYC).", "r²SCAN+rVV10 relaxation of a clean slab (64 atoms): 1,417 s on 16 vCPUs (AMD EPYC).", "search for sites and paths on the learned potential PET-MAD-S v1.6.0 (65 atoms): 290 s on 8 vCPUs (AMD EPYC).", "r²SCAN+rVV10 single points that steer the search in the DFT code, 2 runs (65 atoms): 214 to 252 s each on 16 vCPUs (AMD EPYC).", "search for sites and paths on the learned potential PET-OMat-S v1.0.0, corrected to the DFT points so far, 2 runs (65 atoms): 74 to 118 s each on 8 vCPUs (Intel Xeon).", "r²SCAN+rVV10 points that settle a minimum, and its search for lower states, in the DFT code, 2 runs (65 atoms): 1,595 to 1,993 s each on 16 vCPUs (AMD EPYC, Intel Xeon).", "r²SCAN+rVV10 points that settle a saddle, and its search for lower states, in the DFT code (65 atoms): 1,301 s on 16 vCPUs (AMD EPYC).", "r²SCAN+rVV10 single point of a clean slab, with the search for lower states, in the DFT code (64 atoms): 2,168 s on 16 vCPUs (AMD EPYC).", "r²SCAN+rVV10 states of a free atom in the DFT code (1 atoms): 56 s on 8 vCPUs (AMD EPYC).", "r²SCAN+rVV10 single points for the adatom's vibrations in the DFT code, 2 runs (65 atoms): 501 to 1,535 s each on 16 vCPUs (AMD EPYC, Intel Xeon).", "PBEsol relaxation of a bulk metal in the DFT code (1 atoms): 8 s on 8 vCPUs (AMD EPYC).", "PBEsol relaxation of a clean slab, 2 runs (64 atoms): 15 to 188 s each on 16 vCPUs (AMD EPYC).", "PBEsol single point of a clean slab, with the search for lower states, in the DFT code (64 atoms): 197 s on 16 vCPUs (AMD EPYC).", "PBEsol states of a free atom in the DFT code (1 atoms): 15 s on 8 vCPUs (AMD EPYC).", "PBEsol points that settle a minimum, and its search for lower states, in the DFT code, 2 runs (65 atoms): 246 to 921 s each on 16 vCPUs (AMD EPYC, Intel Xeon).", "PBEsol points that settle a saddle, and its search for lower states, in the DFT code (65 atoms): 325 s on 16 vCPUs (AMD EPYC).", "RPBE relaxation of a bulk metal in the DFT code (1 atoms): 9 s on 8 vCPUs (AMD EPYC).", "RPBE relaxation of a clean slab, 2 runs (64 atoms): 16 to 224 s each on 16 vCPUs (AMD EPYC).", "RPBE single point of a clean slab, with the search for lower states, in the DFT code (64 atoms): 403 s on 16 vCPUs (Intel Xeon).", "RPBE states of a free atom in the DFT code (1 atoms): 13 s on 8 vCPUs (AMD EPYC).", "RPBE points that settle a minimum, and its search for lower states, in the DFT code, 2 runs (65 atoms): 269 to 297 s each on 16 vCPUs (AMD EPYC).", "RPBE points that settle a saddle, and its search for lower states, in the DFT code (65 atoms): 305 s on 16 vCPUs (AMD EPYC)."]}